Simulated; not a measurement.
{"formula": "CuSO4", "space_group": "Pnma", "property": "the electronic and static permittivities, Born charges and optical vibrations at Γ", "method": {"name": "the dielectric response, starting from the crystal as relaxed in r²SCAN+D3", "program": "our DFT code", "run_in": "r²SCAN+D3, with HSE06's ε∞", "as_run": ["Our DFT code calculated the vibrations at Γ and the Born charges in r²SCAN+D3, from the forces and the Berry phases with atoms moved, for the relaxed crystal, in its magnetic order. Perturbation theory here doesn't take that functional with spin, so the electronic permittivity is HSE06's, on the same structure. In our tests HSE06's electronic permittivity was 5% below the measured one in MnO, and 7 to 25% below PBEsol+U's in four oxides."], "by_quantity": ["birefringence: HSE06, on the structure from r²SCAN+D3, of the electrons alone, at long wavelengths; in size", "electronic permittivity: HSE06, on the structure from r²SCAN+D3", "refractive index: HSE06, on the structure from r²SCAN+D3, of the electrons alone, at long wavelengths"], "in_general": "Perturbation theory gives the electronic permittivity and, except in most magnets, the Born charges. Where it can't take the ground state's functional, another stands in. Harmonic vibrations give the ions' part. Against measurements, r²SCAN's electronic permittivity was typically 5% off (HSE06's 2%), at worst 31% high or 66% low, and the top frequency 3%. Across 120 crystals, r²SCAN's static permittivity was typically 4% off below 20, and 21% above. Our DFT code gives the electrons' response and force constants. A repeat uses VASP. Our own scripts take slopes where runs give only forces or Berry phases, impose symmetry and sum rules, find the modes, and apply Gonze and Lee's formulas."}, "notes": ["Our DFT code calculated the vibrations at Γ and the Born charges in r²SCAN+D3, from the forces and the Berry phases with atoms moved, for the relaxed crystal, in its magnetic order. Perturbation theory here doesn't take that functional with spin, so the electronic permittivity is HSE06's, on the same structure. In our tests HSE06's electronic permittivity was 5% below the measured one in MnO, and 7 to 25% below PBEsol+U's in four oxides."], "values": {"electronic_permittivity": "3.02 (in HSE06, on the structure from r²SCAN+D3)", "static_permittivity": 7.1, "refractive_index": "1.737 (in HSE06, on the structure from r²SCAN+D3)", "birefringence": "0.021 (in HSE06, on the structure from r²SCAN+D3)", "lowest_optical_vibration_at_Γ_in_cm⁻¹": "79 (in r²SCAN+D3)", "highest_vibration_at_Γ_without_the_longitudinal_shift_in_cm⁻¹": "1196 (in r²SCAN+D3)", "highest_vibration_at_Γ_with_the_longitudinal_shift_in_cm⁻¹": 1297}, "structure": {"cell": {"a": 8.376, "b": 6.619, "c": 4.842}, "sites": [["Cu", "4a", 0, 0, 0], ["S", "4c", 0.184, 0.25, 0.4499], ["O", "4c", 0.1333, 0.25, 0.7366], ["O", "4c", 0.3663, 0.25, 0.4313], ["O", "8d", 0.1323, 0.0639, 0.3099]], "relaxed_in": "r²SCAN+D3", "starting_structure": "a measured one from the Crystallography Open Database"}, "notes_on_the_results": {"notes": ["Electronic permittivity ε∞, with the ions held: 3.04 along a, 3.03 along b and 2.97 along c, with a mean of 3.02. Well below the gap and above the vibrations, the mean gives a refractive index of 1.737, and the birefringence is 0.021.", "Born charges in e, as means over directions: Cu +2.31 (principal values +1.97, +2.34 and +2.61), S +4.15 (principal values +3.81, +3.91 and +4.74), O1 −1.57 (principal values −2.56, −1.18 and −0.96), O2 −1.72 (principal values −3.00, −1.36 and −0.80), O3 −1.59 (principal values −2.96, −0.94 and −0.86).", "Static permittivity, with the ions free and the cell held: 7.81 along a, 6.88 along b and 6.58 along c, with a mean of 7.09. Of the 4.08 that the ions add to the mean, 0.59 comes from the vibration at 144 cm⁻¹ (kinetic energy 59% Cu and 35% O), 0.49 from that at 159 cm⁻¹ (81% Cu and 16% O) and 0.33 from that at 86 cm⁻¹ (92% Cu). The polar vibrations' mean frequency, weighted by what each adds and taken over inverse squares, is 175 cm⁻¹. That leaves out those under 86 cm⁻¹, which together add only 0.08.", "Optical vibrations at Γ, without the longitudinal shift, run from 79 to 1196 cm⁻¹, and number 69. The lowest one's kinetic energy is 95% Cu, and the highest one's 56% O and 44% S. With the field that a long polar wave brings, the highest frequency in any direction is 1297 cm⁻¹.", "For comparison, the crystal was relaxed again and calculated wholly in PBEsol, with a U of 7 eV on Cu, without dispersion forces. Its volume there is 1.5% larger. That gives a mean electronic permittivity of 3.76 and a static one of 8.65, with the lowest vibration at 62 cm⁻¹."]}, "run_times": {"this_calculation": ["Our DFT code, r²SCAN+D3 finite-difference Γ-point phonons with their ground state (24 atoms, 90 k-points, spin-polarised): 33 min on 16 vCPUs (Intel Xeon).", "Our DFT code, r²SCAN+D3 single point with Berry-phase polarisation, 22 runs (24 atoms, 240 k-points, spin-polarised): 2.2 to 7.1 min each on 16 vCPUs, summing to 85 min.", "Our DFT code, HSE06 single point (24 atoms, 36 k-points, spin-polarised): 4.6 min on 16 vCPUs (Intel Xeon).", "Our DFT code, HSE06 DFPT permittivity and Born charges with their ground state (24 atoms, 36 k-points, spin-polarised): 17 min on 32 vCPUs (Intel Xeon).", "Our DFT code, PBEsol+U single point, 4 runs (24 atoms, spin-polarised): from 11 s (24 k-points, light settings) to 25 s (36 k-points) on 4 vCPUs (AMD EPYC), summing to 64 s.", "Our DFT code, PBEsol+U single point (24 atoms, 144 k-points, spin-polarised): 29 s on 16 vCPUs (Intel Xeon).", "Our DFT code, PBEsol+U search for the lowest filling of the orbitals, 2 runs (24 atoms, 12 k-points, spin-polarised, light settings): 7 to 34 s each on 4 vCPUs (AMD EPYC).", "Our DFT code, PBEsol+U relaxation (24 atoms, 36 k-points, spin-polarised, 7 steps): 56 s on 16 vCPUs (Intel Xeon).", "Our DFT code, PBEsol+U single point with band energies, 3 runs (24 atoms, 144 k-points, spin-polarised): from 32 s (bands at 27 k-points) to 47 s (bands at 96 k-points) on 16 vCPUs, summing to 1.9 min.", "Our DFT code, PBEsol+U DFPT Γ-point phonons, permittivity and Born charges with their ground state (24 atoms, 60 k-points, 240-point k-mesh for the field's response in a reduced basis, spin-polarised): 29 min on 16 vCPUs (AMD EPYC).", "Together these used 51 vCPU-hours."]}}